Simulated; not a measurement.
{"formula": "Mg3Pt5", "space_group": "Pbam", "property": "orbital make-up of the electronic states", "method": {"name": "r²SCAN, with Löwdin's projections of the states", "program": "our DFT code", "known_error": "In our tests on 61 crystals, our DFT code and VASP agreed within 0.05 eV on a centre and 1 point on a share nine times in ten, but another choice of orbitals often changes a share by 10 to 60% of itself, and typically moves a centre by 0.1 eV, or by 0.3 for an early metal's d and 0.7 for a metal's p."}, "notes": ["Our DFT code projects the states on free atoms' orbitals, made orthogonal by Löwdin's method, and our own script averages over energy, so counts and shares are approximate.", "A shell's centre is the mean energy of the middle 80% of its filled states, over all its element's atoms, and its marks are the means around their 10% and 90% points. Its count includes its share of the bonds, so a formally empty shell has one too.", "Energies are from the Fermi level, and states are counted down to −12 eV. A shell may have gaps between its marks, so its centre is a mean and needn't be a level. Weight in a distant band can pull a mark far out, and the centre too.", "Densities of states are of both spins, and are converged to about 5%, except beside narrow peaks and in dips. Those at the Fermi level are averaged over about 0.1 eV, so beside a steep edge they take in its tail.", "The rest of the states lies in shells that aren't named, such as most elements' outer s, or in no orbital, as between the atoms. Most metals' empty p shells aren't projected on, so their neighbours' counts and shares take in part of that weight.", "These states are calculated without spin–orbit coupling, which would split Pt 5d."], "caution": "The crystal's structure or ground state is in some doubt; see the notes after the results.", "structure": {"cell": {"a": 5.512, "b": 11.081, "c": 4.022}, "sites": [["Mg", "2a", 0, 0, 0], ["Mg", "4h", 0.2183, 0.365, 0.5], ["Pt", "2c", 0, 0.5, 0], ["Pt", "4g", 0.0237, 0.7534, 0], ["Pt", "4h", 0.2273, 0.1167, 0.5]], "relaxed_in": "r²SCAN", "starting_structure": "a guess, made by putting other elements into another crystal's structure, and relaxing or resizing it with learned potentials"}, "values": {"filled_shells": {"Pt 5d": {"electrons_per_atom": 9.2, "centre_eV": -3.06, "lower_mark_eV": -5.1, "upper_mark_eV": -1.0}}, "states_at_the_fermi_level_per_eV_per_atom": 0.48, "mean_states_per_eV_per_atom_in_ranges_from_the_fermi_level": {"−1.5 to 0 eV": 0.81, "−0.3 to 0 eV": 0.49, "0 to 0.3 eV": 0.42, "0 to 1.5 eV": 0.25}, "shares_at_the_fermi_level_percent": {"Pt 5d": 65, "the rest": 35}, "states_at_the_fermi_level_per_eV_per_atom_of_its_element": {"Pt 5d": 0.5}}, "ground_state": {"method": "r²SCAN", "program": "our DFT code", "energy_above_hull_meV_per_atom": 16, "magnetic_order": "none"}, "notes_on_the_results": {"notes": ["Within 1.5 eV of the Fermi level the density of states, per eV and atom and averaged over about 0.1 eV, is highest (1.38) at the lower end of that range. Within 1.5 eV of the Fermi level it is lowest (0.16) at +0.75 eV.", "The remaining notes are on the crystal's structure and ground state.", "Another structure of this formula, one from Alexandria in space group Cmmm, lies 15 meV per atom below the crystal."]}, "run_times": {"this_property": ["Our DFT code, r²SCAN single point with density of states (16 atoms, 252 k-points, 1,152-point k-mesh for the density of states): 64 s on 16 vCPUs (Intel Xeon)."]}}